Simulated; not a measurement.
{"formula": "GeO2", "space_group": "P4_2/mnm", "property": "large polarons", "method": {"name": "r²SCAN, by Fröhlich's model and Feynman's solution of it, from the band masses, the Born charges and the vibrations at Γ", "program": "dft", "known_error": "In our tests on six simple semiconductors and halides, the electrons' coupling lay within 20% of the value that follows from measurements in five (listed by Devreese, arXiv:cond-mat/0004497) and was half of it in CuCl (whose measured phonon we took from memory), and holes, edges of d or f bands and compounds of Pb, Bi or Po weren't tested."}, "notes": ["Masses are in electron masses, at the polar phonons' energy from each band edge, and α is the Fröhlich coupling. The model leaves out short-range forces, which can trap a carrier whatever its α.", "The remaining notes are on the crystal's structure and ground state.", "The gap in r²SCAN is typically 20 to 30% too narrow, by our tests."], "caution": "Some of these results are doubtful; see the notes after them.", "structure": {"cell": {"a": 4.411, "c": 2.87}, "sites": [["Ge", "2a", 0, 0, 0], ["O", "4f", 0.306, 0.306, 0]], "relaxed_in": "r²SCAN", "starting_structure": "a calculated one from the Materials Project"}, "values": {"electron_frohlich_coupling": 1.13, "electron_polaron_binding_meV": 99, "electron_polaron_mass_m_e": 0.33, "hole_frohlich_coupling": 2.52, "hole_polaron_binding_meV": 226, "hole_polaron_mass_m_e": 2.3, "mean_longitudinal_polar_phonon_meV": 87}, "ground_state": {"method": "r²SCAN", "program": "dft", "energy_above_hull_meV_per_atom": 0, "magnetic_order": "none"}, "notes_on_the_results": {"notes": ["ε∞ is 4.01 and ε₀ is 12.9, and 1/ε∞ − 1/ε₀, as a mean over directions, is 0.171. The longitudinal polar modes that screen most lie between 55 and 102 meV.", "Electrons, at Γ: the conductivity mass is 0.27, and α uses ⟨√m⟩² = 0.27. Summed over the polar modes, α is 1.13, and with a mean phonon of 87 meV the length √(ħ/2mω) is 12.8 Å. The polaron is bound by 98.9 meV, and its mass is 0.33.", "Holes, at Γ: the conductivity mass is 1.4, and α uses ⟨√m⟩² = 1.4. Summed over the polar modes, α is 2.52, and with a mean phonon of 87 meV the length √(ħ/2mω) is 5.7 Å. That is only a few atomic spacings, so the model's values are rough, and the carrier may well trap itself and hop. The polaron is bound by 226 meV, and its mass is 2.3.", "The remaining notes are on the crystal's structure and ground state.", "The crystal's relaxation began in space group Pnnm with 6 atoms in the primitive cell, and ended within 0.03 Å of the higher symmetry of space group P4_2/mnm."]}, "run_times": {"this_property": ["r²SCAN DFPT Γ-point phonons, permittivity and Born charges with their ground state (6 atoms, 250 k-points, 360-point k-mesh for the field's response in a reduced basis): 1.7 min on 4 vCPUs (AMD EPYC).", "r²SCAN single point with band energies (6 atoms, 160 k-points, bands at 49 k-points): 3 s on 4 vCPUs (AMD EPYC).", "Together these used 7.1 vCPU-minutes."]}}